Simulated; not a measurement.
{"formula": "RbClO3", "space_group": "R3m", "property": "the electronic and static permittivities, Born charges and optical vibrations at Γ", "method": {"name": "the dielectric response, starting from the crystal as relaxed in RPBE", "program": "our DFT code", "run_in": "RPBE", "as_run": ["Our DFT code calculated the response to a field and the vibrations at Γ by perturbation theory in RPBE, for the relaxed crystal."], "by_quantity": ["birefringence: RPBE, of the electrons alone, at long wavelengths; in size", "refractive index: RPBE, of the electrons alone, at long wavelengths"], "in_general": "Perturbation theory gives the electronic permittivity and, except in most magnets, the Born charges. Where it can't take the ground state's functional, another stands in. Harmonic vibrations give the ions' part. Against measurements, r²SCAN's electronic permittivity was typically 5% off (HSE06's 2%), at worst 31% high or 66% low, and the top frequency 3%. Across 120 crystals, r²SCAN's static permittivity was typically 4% off below 20, and 21% above. Our DFT code gives the electrons' response and force constants. A repeat uses VASP. Our own scripts take slopes where runs give only forces or Berry phases, impose symmetry and sum rules, find the modes, and apply Gonze and Lee's formulas."}, "notes": ["Our DFT code calculated the response to a field and the vibrations at Γ by perturbation theory in RPBE, for the relaxed crystal."], "values": {"electronic_permittivity": 2.04, "static_permittivity": 6.2, "refractive_index": 1.43, "birefringence": 0.106, "lowest_optical_vibration_at_Γ_in_cm⁻¹": 43, "highest_vibration_at_Γ_without_the_longitudinal_shift_in_cm⁻¹": 896, "highest_vibration_at_Γ_with_the_longitudinal_shift_in_cm⁻¹": 957}, "structure": {"cell": {"a": 6.164, "c": 10.703}, "sites": [["Rb", "3a", 0, 0, 0], ["Cl", "3a", 0, 0, 0.5013], ["O", "9b", 0.1325, 0.8675, 0.4492]], "relaxed_in": "RPBE", "starting_structure": "a measured one from the Crystallography Open Database"}, "notes_on_the_results": {"notes": ["Electronic permittivity ε∞, with the ions held: 2.14 in the plane of a and b and 1.85 along c, with a mean of 2.04. Well below the gap and above the vibrations, the mean gives a refractive index of 1.430, and the birefringence is 0.106, with the lower index for a field along c.", "Born charges in e, as means over directions: Rb +1.22, Cl +2.00 (principal values +0.69, +2.65 and +2.65), O −1.07 (principal values −1.98, −0.71 and −0.53). For a shift and a field along c they are +1.14, +0.69 and −0.61.", "Static permittivity, with the ions free and the cell held: 6.66 in the plane of a and b and 5.19 along c, with a mean of 6.17. Of the 4.12 that the ions add to the mean, 2.57 comes from the vibration at 66 cm⁻¹ (kinetic energy 49% Rb, 29% O and 21% Cl) and 1.09 from that at 62 cm⁻¹ (49% Rb, 29% O and 22% Cl). The polar vibrations' mean frequency, weighted by what each adds and taken over inverse squares, is 68 cm⁻¹.", "Optical vibrations at Γ, without the longitudinal shift, in cm⁻¹: 43, 62*, 66* (×2), 93* (×2), 441* (×2), 566*, 880*, 896* (×2). Those marked * are infrared-active. The lowest one's kinetic energy is 100% O, and the highest one's 60% O and 40% Cl. With the field that a long polar wave brings, the highest frequency in any direction is 957 cm⁻¹."]}, "run_times": {"this_calculation": ["Our DFT code, RPBE DFPT Γ-point phonons, permittivity and Born charges with their ground state (5 atoms, 80 k-points, 80-point k-mesh for the density and further k-points of its own for the field's response): 13 s on 4 vCPUs (Intel Xeon)."]}}